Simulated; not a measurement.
{"formula": "Li3Ni2CoO6", "space_group": "C2/m", "property": "a calculation that gave no result", "of": {"calculation": "magnetocrystalline anisotropy", "settings": {"functional": "r2SCAN", "self-consistent": false}}, "method": {"name": "magnetocrystalline anisotropy, for the crystal as relaxed in r²SCAN+U (U = 2.4 eV on Ni and 2.3 eV on Co)", "program": "dft"}, "notes": ["The remaining notes are on the crystal's structure and ground state.", "In our tests on oxides, the gap in r²SCAN with a U missed measured ones by 0.5 eV on average, and was about as often too wide as too narrow.", "r²SCAN+U can choose the wrong magnetic order, or give one to a crystal that really has none."], "structure": {"cell": {"a": 12.913, "b": 2.787, "c": 5.667, "beta": 103.15}, "sites": [["Li", "2a", 0, 0, 0], ["Li", "4i", 0.3411, 0, 0.6745], ["Ni", "4i", 0.3368, 0, 0.1644], ["Co", "2c", 0, 0, 0.5], ["O", "4i", 0.1536, 0, 0.6019], ["O", "4i", 0.1693, 0, 0.066], ["O", "4i", 0.4986, 0, 0.7296]], "relaxed_in": "r²SCAN+U (U = 2.4 eV on Ni and 2.3 eV on Co)", "starting_structure": "a calculated one from the Materials Project"}, "ground_state": {"method": "r²SCAN+U", "program": "dft", "energy_above_hull_meV_per_atom": 14, "magnetic_order": "antiferromagnetic"}, "notes_on_the_results": {"notes": ["The anisotropy is not settled, since second variation couldn't be solved, and self-consistent runs alone aren't made for an order of so low a symmetry. The finest k-mesh has 100 points, with a smearing of 0.05 eV."]}, "run_times": {"this_calculation": ["r²SCAN single point with force-theorem magnetic anisotropy, stopped by an error (24 atoms, 100 k-points, spin-polarised): 74 s on 16 vCPUs (Intel Xeon).", "r²SCAN single point (24 atoms, 100 k-points, spin-polarised): 57 s on 16 vCPUs (Intel Xeon).", "pymatgen, Ewald sums of magnetic dipoles: 1 s on 4 vCPUs (Intel Xeon).", "Together these used 35 vCPU-minutes."]}}